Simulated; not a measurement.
{"formula": "Ni", "space_group": "Fm-3m", "property": "phonon spectrum", "method": {"name": "harmonic phonons by finite displacements in r²SCAN", "program": "The DFT code for the forces and phonopy 4.13 for the interpolation, with our own scripts for the force constants and sums", "known_error": "In our tests on crystals that r²SCAN makes magnetic metals, the highest optical frequency at Γ, without any longitudinal shift, was typically 4% from the measured one and at worst 19% (12 crystals), but it gave a stable ferromagnet (hcp Co) a large imaginary mode in two programs."}, "notes": ["The force constants are from frozen waves at 11 distinct wavevectors, on a superlattice that is at least 12 Å across.", "The electrons are smeared by 0.15 eV, which weakens any anomaly that comes from the Fermi surface.", "The sums over the modes are given whether or not the crystal survives to each temperature, and leave out anharmonicity, thermal expansion, the electrons' part and the spins' part.", "The k-points can move a metal's low modes far: in our tests a denser mesh raised one by half in one metal, and made a large imaginary one real in another.", "The spectrum is that of this magnetic state, and weak moments that the real metal lacks could hide an instability.", "An instability that the Fermi surface causes between the calculated wavevectors could be missed, as could a weak one to a uniform strain.", "The Debye temperature is that of a Debye spectrum with the same mean frequency, and can lie far from the usual one, which rests on the sound waves.", "The dispersion's lines are in the reciprocal axes of the conventional cell, and run from Γ up to the wave that doubles the primitive cell. A point with * is interpolated, which is least sure for the lowest branches, and can make a real mode imaginary.", "The remaining notes are on the crystal's structure and ground state.", "r²SCAN can give a metal moments that are too large, or that the real one lacks, and can choose the wrong order."], "caution": "The crystal's structure or ground state is in some doubt; see the notes after the results.", "structure": {"cell": {"a": 3.478}, "sites": [["Ni", "4a", 0, 0, 0]], "relaxed_in": "r²SCAN", "starting_structure": "a calculated one from the Open Quantum Materials Database"}, "values": {"has_imaginary_modes": false, "highest_frequency_cm-1": 304, "frequencies_at_zone_boundary_cm-1": {"L": [159, 159, 304], "X": [223, 223, 302]}, "dispersion_cm-1": {"(ζ, 0, 0)": {"ζ = 0": [0, 0, 0], "ζ = 1/4*": [91, 91, 134], "ζ = 1/2": [158, 158, 237], "ζ = 3/4*": [213, 213, 288], "ζ = 1": [223, 223, 302]}, "(ζ, ζ, 0)": {"ζ = 0": [0, 0, 0], "ζ = 1/4": [92, 127, 189], "ζ = 1/2": [159, 206, 271], "ζ = 3/4": [206, 238, 272], "ζ = 1": [223, 223, 302]}, "(ζ, ζ, ζ)": {"ζ = 0": [0, 0, 0], "ζ = 1/8*": [71, 71, 130], "ζ = 1/4*": [115, 115, 230], "ζ = 3/8*": [144, 144, 287], "ζ = 1/2": [159, 159, 304]}}, "density_of_states": {"bin_width_cm-1": 20, "percent_of_modes": [0, 0, 0, 1, 1, 3, 4, 7, 11, 13, 17, 11, 5, 15, 10, 0]}, "mean_frequency_cm-1": 212, "debye_temperature_of_the_mean_frequency_K": 406, "widest_gap_cm-1": 0, "zero_point_energy_meV_per_atom": 39.4, "vibrational_free_energy_meV_per_atom": {"50 K": 39, "100 K": 38, "200 K": 25, "298 K": 2, "600 K": -109, "1000 K": -316}, "vibrational_entropy_J_per_K_mol_atoms": {"50 K": 1.0, "100 K": 6.1, "200 K": 17.8, "298 K": 26.5, "600 K": 43.1, "1000 K": 55.7}, "isochoric_heat_capacity_J_per_K_mol_atoms": {"50 K": 3.2, "100 K": 12.4, "200 K": 20.5, "298 K": 22.8, "600 K": 24.4, "1000 K": 24.7}, "isochoric_specific_heat_at_298_K_J_per_g_K": 0.388, "mean_on_site_force_constant_N_per_m": {"Ni": 165}, "rms_displacement_along_one_axis_at_298_K_Å": {"Ni": 0.063}, "rms_displacement_along_one_axis_at_0_K_Å": {"Ni": 0.039}}, "measured": ["The measured heat capacity is 26.1 J/(K·mol of atoms), at 298.15 K (quoted by the CRC Handbook of Chemistry and Physics, 2000).", "The measured standard entropy is 29.9 J/(K·mol of atoms), at 298.15 K (quoted by the CRC Handbook of Chemistry and Physics, 2000).", "A measured heat capacity is at constant pressure, and so tends to lie above one at constant volume. It also includes any share of the spins and of the conduction electrons.", "A measured entropy includes any share of the spins and of the conduction electrons, and what expansion adds, which a value at a fixed volume leaves out.", "Measured: Debye temperature 450 K (calorimetric, low-temperature limit).", "Measured: Debye temperature 375 K (fcc, mean value).", "Measured: heat capacity 26.2 J/(mol K) (293 K).", "Measured: heat capacity 26.2 J/(mol K) (293 K, 99.9% pure).", "Measured: heat capacity 25.8 J/(mol K) (fcc, 293 K).", "Measured: standard entropy 30 J/(mol K) (298 K, Debye extrapolation below 15.05 K, heat capacity integration).", "Measured: standard entropy 29.8 J/(mol K) (298 K)."], "ground_state": {"method": "r²SCAN", "program": "dft", "energy_above_hull_meV_per_atom": 0, "magnetic_order": "ferromagnetic"}, "notes_on_the_results": {"notes": ["The zone's boundary is listed only where a wave doubles the cell. The softest mode there moves the atoms mostly across the wavevector.", "The spectrum has no gap wider than 6 cm⁻¹.", "The forces are those of its calculated ferromagnetic order at 0 K.", "The remaining notes are on the crystal's structure and ground state.", "The crystal's relaxation began in space group Im-3m with 1 atom in the primitive cell, and didn't keep that symmetry.", "Only estimates put some other structures of this formula higher, so one may still be lower. They rest partly on a stored DFT result in the DFT code's r²SCAN, and partly on a structure that a learned potential relaxed, and DFT didn't."]}, "run_times": {"this_property": ["r²SCAN single point, 3 runs (1 atom, 27,648 k-points, spin-polarised): 8 to 13 s each on 4 vCPUs (AMD EPYC), summing to 30 s.", "r²SCAN single point, 11 runs (spin-polarised): from 32 s (2 atoms, 13,824 k-points) to 3.5 min (8 atoms, 3,456 k-points) on 16 vCPUs (AMD EPYC), summing to 24 min.", "phonopy, phonon spectrum and thermal properties from given force constants (1 atom): 2 s on 4 vCPUs (AMD EPYC).", "phonopy, phonon density of states from given force constants (1 atom): 2 s on 4 vCPUs (AMD EPYC).", "phonopy, phonon dispersion from given force constants (1 atom): 2 s on 4 vCPUs (AMD EPYC).", "Together these used 6.4 vCPU-hours."]}}